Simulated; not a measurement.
{"molecule": "La(NHMe)3", "what": "The cross section and rate for the ionisation of tris(methylamido)lanthanum by electrons, with its polarisability, in the gas", "formula": "C3H12LaN3", "ligands": {"NHMe": "methylamido"}, "about": "Each species is calculated as one molecule in vacuum, in its lowest form found. Molecules are chosen to fill series, and some have never been made.", "series": ["The ions of M(NHMe)3, in the gas", "The ions of LaX3, in the gas", "The ions of LaH₃₋ₙ(NHMe)ₙ, in the gas", "The ions of LaCl₃₋ₙ(NHMe)ₙ, in the gas"], "method": {"structure": "The lowest form found of the neutral, a singlet, from starts that the learned potential OrbMol-v2 proposed. It was relaxed in ωB97X-D3(BJ), in PySCF.", "cross_section": "The binary-encounter-Bethe (BEB) model of Kim and Rudd (Phys. Rev. A 50, 3954), a formula with no fitted constant, on the binding and kinetic energies of Hartree–Fock orbitals from PySCF 2.15.1. Those are in def2-TZVP. The level with the largest share (100%) of the orbital that ωB97X-D3(BJ)'s ion lacks is moved to ωB97M-V's vertical ionisation energy, as is any that lies above that, and the others keep Hartree–Fock's energies, which are often too deep. The rates depend strongly on those levels, so they're rougher than the peak. It's the total over all the ions that a collision gives, but leaves out excitation followed by autoionisation. Orbitals of like energies are listed together. Atoms beyond Ne have that basis uncontracted, and SBKJC core potentials, after Huo and Kim (Chem. Phys. Lett. 319, 576). Ionisation from those cores is left out.", "on_G₀W₀'s_levels": "The same sum, on ωB97X-D3(BJ)'s orbitals in that basis, with their binding energies from PySCF's G₀W₀ (density-fitted, by analytic continuation), and with no level moved. Each estimates a band of the photoelectron spectrum, without spin–orbit coupling, though beyond about 20 eV a real band often breaks up into satellites. Levels that DFT puts deeper than 40 eV only keep DFT's energies, and are marked so. A level's make-up is Löwdin's, in the free atoms' orbitals.", "dipole_and_polarisability": "ωB97M-V without its VV10 term, in PySCF, with all electrons in x2c-TZVPPall and diffuse functions. The polarisability is the electronic part alone, from the dipole in small static fields."}, "checks_against_measurements": ["On 1 measured peak cross section of a transition metal's compound, BEB on Hartree–Fock's levels is off by 0.30 Å² (2.0%), but that is too few to judge. BEB on G₀W₀'s levels is off by 9.7%.", "The rates, and the cross sections away from the peak, aren't checked.", "On 23 measured first photoelectron bands of transition metals' compounds (mostly closed shells), G₀W₀ is off by a mean of 0.25 eV (2.6%) and at most 0.7 eV, which passes the limit of 5% that was set beforehand. Their deeper levels aren't checked.", "On 16 measured polarisabilities (of hydrides, halides, three metallocenes and OsO4), ωB97M-V is off by a mean of 0.31 Å³ (3.6%), which passes the limit of 6% that was set beforehand, as do its trends. It had no case like this one, so this counts as unchecked."], "vertical_ionisation_energy_eV": {"ωB97M-V": 7.65, "PBE0-D3(BJ)": 7.0, "r²SCAN-D4": 6.65, "B2GP-PLYP-D3(BJ)": 7.61, "CCSD(T)": 7.52}, "Hartree–Fock_orbitals_[binding_eV,kinetic_eV,electrons]": [[8.5, 39.3, 2, "moved to the ionisation energy"], [9.0, 36.8, 4], [11.2, 41.7, 4], [11.6, 40.3, 2], [14.1, 33.8, 4], [14.5, 34.0, 2], [15.3, 26.2, 6], [16.4, 31.4, 6], [23.2, 38.3, 6], [26.5, 28.5, 4], [26.9, 24.2, 2], [30.1, 46.4, 2], [30.8, 41.7, 4], [47.5, 16.9, 2], [305.8, 436.0, 6], [421.3, 601.9, 6]], "BEB_cross_section_Å²": {"8 eV": 0.0746, "10 eV": 0.83, "12 eV": 2.03, "15 eV": 4.22, "20 eV": 8.74, "30 eV": 15.0, "50 eV": 20.5, "70 eV": 21.7, "100 eV": 21.1, "200 eV": 16.7, "500 eV": 9.78, "1000 eV": 5.92}, "its_peak": {"eV": 74, "Å²": 21.7}, "BEB_rate_coefficient_for_Maxwellian_electrons_m³_per_s": {"kT = 2 eV": {"value": 1.1e-15, "with_the_methods'_highest_and_lowest_ionisation_energies": [1.1e-15, 1.6e-15]}, "kT = 3 eV": {"value": 6.5e-15, "with_the_methods'_highest_and_lowest_ionisation_energies": [6.5e-15, 8.3e-15]}, "kT = 5 eV": {"value": 3.5e-14, "with_the_methods'_highest_and_lowest_ionisation_energies": [3.5e-14, 3.9e-14]}, "kT = 10 eV": {"value": 1.6e-13, "with_the_methods'_highest_and_lowest_ionisation_energies": [1.6e-13, 1.7e-13]}}, "on_G₀W₀'s_levels": {"G₀W₀_levels_[binding_eV,kinetic_eV,electrons,make-up]": [[7.6, 40.4, 2, "85% N 2p"], [8.1, 37.4, 4, "73% N 2p"], [10.1, 42.8, 4, "55% N 2p"], [10.4, 41.7, 2, "54% N 2p"], [13.3, 34.4, 4, "41% C 2p, 30% H 1s"], [13.6, 34.5, 2, "36% C 2p, 34% N 2p"], [14.3, 26.6, 6, "55% C 2p, 30% H 1s"], [15.2, 32.0, 6, "37% C 2p, 31% N 2p"], [20.6, 39.6, 6, "35% H 1s, 25% C 2s"], [23.9, 33.2, 4, "57% La 5p"], [24.6, 24.2, 2, "99% La 5p"], [25.7, 47.0, 2, "43% N 2s, 22% C 2s"], [26.4, 37.5, 4, "35% N 2s, 31% La 5p"], [42.7, 17.2, 2, "96% La 5s", "DFT's"], [279.8, 435.6, 6, "99% C 1s", "DFT's"], [390.3, 601.4, 6, "100% N 1s", "DFT's"]], "BEB_cross_section_Å²": {"8 eV": 0.0813, "10 eV": 1.28, "12 eV": 3.02, "15 eV": 5.8, "20 eV": 11.0, "30 eV": 18.2, "50 eV": 23.9, "70 eV": 24.9, "100 eV": 24.0, "200 eV": 18.8, "500 eV": 10.9, "1000 eV": 6.56}, "its_peak": {"eV": 70, "Å²": 24.9}, "BEB_rate_coefficient_for_Maxwellian_electrons_m³_per_s": {"kT = 2 eV": 1.6e-15, "kT = 3 eV": 9.1e-15, "kT = 5 eV": 4.5e-14, "kT = 10 eV": 2e-13}, "agreement": "Its first level, at 7.61 eV, is within 1% of ωB97M-V's vertical ionisation energy. Its peak is 15% above that on Hartree–Fock's levels, and its rate at kT = 3 eV is 39% above theirs."}, "in_ωB97M-V": {"dipole_moment_D": 0.01, "mean_polarisability_Å³": 17.2}, "atoms_in_ωB97X-D3(BJ)_Å": "La 0.000 0.000 0.000; C 2.489 -1.867 -0.219; N 1.237 -1.871 0.522; H 2.611 -2.725 -0.910; H 2.542 -0.959 -0.862; H 3.395 -1.830 0.418; H 1.173 -2.693 1.108; C -0.127 2.632 -1.668; N 0.823 1.543 -1.499; H 0.261 3.625 -1.366; H -1.020 2.456 -1.026; H -0.522 2.735 -2.699; H 1.641 1.692 -2.075; C -2.383 -0.785 1.853; N -2.061 0.328 0.974; H -1.550 -1.524 1.845; H -3.284 -1.356 1.552; H -2.516 -0.503 2.917; H -2.811 1.008 0.971", "run_times": ["ωB97X-D3(BJ) relaxations of a neutral species, with its vibrations, and its single points in four functionals and with spin–orbit coupling, and its ions at that structure, its Hartree–Fock orbitals and its dipole in small fields, in PySCF (19 atoms): 944 s on 8 vCPUs (AMD EPYC).", "ωB97X-D3(BJ) single points of a neutral and its cation, with the neutral's Hartree–Fock orbitals and G0W0 levels, in PySCF (19 atoms): 141 s on 8 vCPUs (AMD EPYC)."]}